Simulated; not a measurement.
{"formula": "KYGe2Cl8", "space_group": "P-1", "property": "spin–orbit splittings at the band edges", "method": {"name": "r²SCAN with spin–orbit coupling", "program": "dft", "known_error": "In our tests on 11 semiconductors with no atom heavier than tellurium, r²SCAN's split-off energies were typically 5% under the measured ones (in Carrier and Wei, arXiv:cond-mat/0403409), while its gaps are usually too narrow, and its spin splittings have had only one test against measurement (Sakano et al., arXiv:1205.3005)."}, "notes": ["The bands, and so the gap, were made self-consistent with spin–orbit coupling, with no atom moved.", "The crystal has an inversion, which with time reversal keeps every level twofold, so no band's spins are split.", "Coordinates of k are in the reciprocal axes of the conventional cell.", "The remaining notes are on the crystal's structure and ground state.", "The gap of a halide in r²SCAN+rVV10 is typically 25 to 35% too narrow, by our tests."], "values": {"r²SCAN_gap_without_the_coupling_eV": 3.84, "r²SCAN_gap_with_the_coupling_eV": 3.83, "valence_top_at": "zone-boundary point k = (0, 0.5, 0.5)", "conduction_bottom_at": "zone-boundary point k = (0, 0.5, 0)", "valence_spin_splitting_meV": 0, "valence_spin_splitting_coefficient_α_eV_Å": 0, "conduction_spin_splitting_meV": 0, "conduction_spin_splitting_coefficient_α_eV_Å": 0}, "structure": {"cell": {"a": 5.945, "b": 6.673, "c": 8.779, "alpha": 84.95, "beta": 89.04, "gamma": 88.31}, "sites": [["K", "1a", 0, 0, 0], ["Y", "1b", 0, 0, 0.5], ["Ge", "2i", 0.488, 0.4683, 0.2537], ["Cl", "2i", 0.2274, 0.8258, 0.291], ["Cl", "2i", 0.2472, 0.3321, 0.4623], ["Cl", "2i", 0.2769, 0.866, 0.7238], ["Cl", "2i", 0.258, 0.3767, 0.0669]], "relaxed_in": "r²SCAN+rVV10", "starting_structure": "a calculated one from the Alexandria database"}, "ground_state": {"method": "r²SCAN+rVV10", "program": "dft", "energy_above_hull_meV_per_atom": 60, "magnetic_order": "none"}, "notes_on_the_results": {"notes": ["Without the coupling, neither edge is a threefold level that lies clear of the other bands, so no split-off energy is given."]}, "run_times": {"this_property": ["r²SCAN single point (12 atoms, 32 k-points): 9 s on 4 vCPUs (Intel Xeon).", "r²SCAN single point (12 atoms, 120 k-points): 9 s on 16 vCPUs (Intel Xeon).", "r²SCAN single point with band energies, 2 runs (12 atoms, 32 k-points): 11 s (bands at 90 k-points) and 21 s (bands at 104 k-points) on 16 vCPUs (Intel Xeon).", "r²SCAN single point with band energies (12 atoms, 32 k-points, bands at 15 k-points): 19 s on 4 vCPUs (Intel Xeon).", "r²SCAN+SOC single point with band energies (12 atoms, 32 k-points, with a search for the band edges over many further k-points): 25 s on 16 vCPUs (Intel Xeon).", "Together these used 19 vCPU-minutes."]}}